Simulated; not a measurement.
{"formula": "Na3MgF6", "space_group": "R-3", "property": "band gap", "method": {"name": "HSE06, without phonons or spin–orbit coupling", "program": "The DFT code, with its own PAW data", "known_error": "We have no test on such magnets, and in our tests on 44 magnetic insulators of 3d metals HSE06 missed the measured gap by 0.7 eV on average."}, "notes": ["The remaining notes are on the crystal's structure and ground state.", "r²SCAN can give a metal moments that are too large, or that the real one lacks, and can choose the wrong order."], "caution": "The crystal's structure or ground state is in some doubt; see the notes after the results.", "structure": {"cell": {"a": 9.307, "c": 10.728}, "sites": [["Na", "18f", 0.0409, 0.2705, 0.2024], ["Mg", "3a", 0, 0, 0], ["Mg", "3b", 0, 0, 0.5], ["F", "18f", 0.0263, 0.1808, 0.8911], ["F", "18f", 0.0263, 0.192, 0.4024]], "relaxed_in": "r²SCAN", "starting_structure": "a calculated one from the Alexandria database"}, "values": {"band_gap_eV": 0.36, "gap_type": null, "least_direct_gap_eV": null, "sizes_of_the_largest_moments_within_atomic_spheres_μB": {"F": 0.18}}, "ground_state": {"method": "r²SCAN", "program": "dft", "energy_above_hull_meV_per_atom": 88, "band_gap_eV": 0.0, "magnetic_order": "ferromagnetic", "kind_of_order_is_decided_in_this_method": false}, "notes_on_the_results": {"notes": ["By itself the majority spin has a gap of 9.41 eV, and the minority spin one of 0.36.", "The band edges were sought over the whole zone, but the least direct gap wasn't.", "HSE06's state is the lowest that the DFT code found in a search among other orbitals, spin states and valences, in the ground state's cell and magnetic order.", "It lies 8.9 meV per atom below the state that HSE06 reaches without a search, which has no gap.", "Its electrons have less symmetry than the structure, which wasn't relaxed in that state.", "A distortion would probably widen the gap.", "The search can miss a lower state, and doesn't try orders of the charges or orbitals that need a larger cell.", "The gap is from a k-mesh of 54 points, and changes by under 1% on one of 128.", "The remaining notes are on the crystal's structure and ground state.", "The magnetic order is undecided, since the lowest states are too close to rank with confidence.", "The crystal's carriers and moments are those of holes in its anions' p bands. A functional without exact exchange spreads such holes too far, and so can a hybrid on the same symmetric structure. A real crystal would probably trap them, on single anions or in bonds between two, and not be a magnetic metal."]}, "run_times": {"this_property": ["HSE06 single point (20 atoms, 54 k-points, spin-polarised): 89 s on 16 vCPUs (Intel Xeon).", "HSE06 search for a lower state of the electrons (20 atoms, 54 k-points, spin-polarised): 20 min on 16 vCPUs (Intel Xeon).", "HSE06 single point with a search for the band edges (20 atoms, 54 k-points, spin-polarised): 2.6 min on 16 vCPUs (Intel Xeon).", "HSE06 single point with a search for the band edges, on a denser k-mesh (20 atoms, 128 k-points, spin-polarised): 7.4 min on 16 vCPUs (Intel Xeon).", "Together these used 8.5 vCPU-hours."]}}